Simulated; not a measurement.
{"formula": "C9H21AuBr5P", "space_group": "Cc", "property": "Mössbauer parameters", "of": {"nucleus": "197Au"}, "method": {"name": "r²SCAN+rVV10", "program": "dft", "known_error": "Those of linear gold(I) were 11 to 38% too small, and those of square-planar gold(III) up to 1.9 mm/s off, most of all where the measured one is near zero."}, "notes": ["Spin–orbit coupling is left out, which can move the gradients at and beside Au. In our tests it moved some heavy elements' by next to nothing, and Bi's in Bi₂Se₃ by over half."], "caution": "The crystal's structure or ground state is in some doubt; see the notes after the results.", "values": {"sites": {"Au": {"isomer_shift_mm_per_s": null, "quadrupole_splitting_mm_per_s": 1.73, "Vzz_1e21_V_per_m2": 16.3, "asymmetry": 0.12, "Vzz_axis": "at 77° to its shortest bond (to P)"}}}, "structure": {"cell": {"a": 8.416, "b": 14.911, "c": 13.922, "beta": 95.46}, "sites": [["Au", "4a", 0.0059, 0.147, 0.0001], ["C", "4a", 0.0056, 0.3405, 0.8601], ["C", "4a", 0.0396, 0.1633, 0.7536], ["C", "4a", 0.1478, 0.2379, 0.4044], ["C", "4a", 0.1731, 0.3796, 0.3086], ["C", "4a", 0.1859, 0.3552, 0.8678], ["C", "4a", 0.2204, 0.1511, 0.7704], ["C", "4a", 0.2342, 0.2841, 0.3264], ["C", "4a", 0.4167, 0.1029, 0.2807], ["C", "4a", 0.4914, 0.2965, 0.1538], ["P", "4a", 0.4515, 0.2784, 0.3517], ["H", "4a", 0.0542, 0.2663, 0.6433], ["H", "4a", 0.0221, 0.2301, 0.3779], ["H", "4a", 0.0441, 0.3767, 0.2904], ["H", "4a", 0.1543, 0.2784, 0.47], ["H", "4a", 0.1957, 0.5795, 0.8734], ["H", "4a", 0.1953, 0.1715, 0.4236], ["H", "4a", 0.2122, 0.2459, 0.2589], ["H", "4a", 0.2107, 0.5764, 0.3927], ["H", "4a", 0.2498, 0.3103, 0.9201], ["H", "4a", 0.225, 0.4127, 0.2491], ["H", "4a", 0.2341, 0.3477, 0.7982], ["H", "4a", 0.255, 0.0998, 0.7201], ["H", "4a", 0.2596, 0.1287, 0.8434], ["H", "4a", 0.2831, 0.2126, 0.7553], ["H", "4a", 0.2885, 0.1014, 0.2865], ["H", "4a", 0.3631, 0.2854, 0.1394], ["H", "4a", 0.4637, 0.1391, 0.4286], ["H", "4a", 0.4603, 0.034, 0.2895], ["H", "4a", 0.4369, 0.1244, 0.2082], ["H", "4a", 0.4851, 0.4031, 0.2563], ["H", "4a", 0.5266, 0.3446, 0.1003], ["Br", "4a", 0.0072, 0.0649, 0.1606], ["Br", "4a", 0.0376, 0.0015, 0.9226], ["Br", "4a", 0.1749, 0.4554, 0.5852], ["Br", "4a", 0.4023, 0.0322, 0.0181], ["Br", "4a", 0.4946, 0.2143, 0.5912]], "relaxed_in": "r²SCAN+rVV10", "starting_structure": "a measured one from the Crystallography Open Database"}, "ground_state": {"method": "r²SCAN+rVV10", "program": "dft", "energy_above_hull_meV_per_atom": 33, "magnetic_order": "none"}, "notes_on_the_results": {"notes": ["The parameters are for atoms at rest. Velocities are for the γ ray of 77.3 keV. The splitting has the sign of eQVzz, for the ground level's tabulated quadrupole moment Q of +547 mb (Stone, IAEA, INDC(NDS)-0833, 2021).", "At Au the isomer shift comes out as +1.87 mm/s.", "By Löwdin's projections in the DFT code, Au's d orbitals hold 9.39 electrons, and dxy + dx²−y² − (dxz + dyz)/2 − dz² is −0.44, with z along the axis of Vzz. These counts move charge from anions to cations, so they compare only between sites with like neighbours, and to about 0.03 electron. A positive imbalance makes Vzz more positive, but uneven p orbitals, which aren't counted, often outweigh it.", "The isomer shift is against a source in Pt, from the density at the nucleus by a straight line that is fitted to the measured shifts of 12 sites. It misses those by nearly a fifth of their range, so the shift isn't given as a value.", "The remaining notes are on the crystal's structure and ground state.", "In our tests on crystals of molecules, so narrow a gap in r²SCAN+rVV10 was typically 25 to 40% narrower than HSE06's."]}, "run_times": {"this_property": ["r²SCAN+rVV10 single point with electric field gradients (74 atoms, 48 k-points): 2.4 min on 4 vCPUs (Intel Xeon).", "r²SCAN+rVV10 single point (74 atoms, 48 k-points): 91 s on 16 vCPUs (Intel Xeon).", "Together these used 34 vCPU-minutes."]}}